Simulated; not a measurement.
{"series": "Added F atoms in amorphous In–Ga–Zn oxide (In:Ga:Zn = 1:3:2)", "what_changes": "the site", "about": "These values are gathered from the members' own records, and the series may have further members that aren't given here. A pair of members is compared in the methods that have both. The methods disagree on it if two put it in opposite orders, each by more than any stated margin, and it's otherwise too close to tell if one is within that margin. Signs are counted likewise. A percentage is null where the mean size is within the margin. Agreement between methods doesn't show that they're right.", "quantities": [{"quantity": "the formation energy at charge −1, in eV", "methods_and_checks": ["Plane-wave PAW DFT in our DFT code, in periodic amorphous cells of about 72 metal atoms that a learned potential quenched and r²SCAN relaxed. r²SCAN found the structures, and the hybrids are single points there. DD-PBE0 has 1/ε∞ of exact exchange, and HISS is a double range-separated hybrid. Each site is an O that was chosen at random, apart from its cell's others. \"HSE06, relaxed\" is no single point, but has each structure converged again in HSE06. At each charge DFT relaxed starting structures about the site. Where a first round of those gave a form of the wanted sort, with an even number of electrons, a learned potential proposed more. The lowest form of that sort was taken, which needn't be the lowest in the cell. Where hops were searched, it then settled, step by step, into any lower minimum that it reaches with its charge kept, either over less than 0.2 eV or, if that minimum is no hop away, by a way no higher than its lowest hop. The film wasn't annealed about it. Only the ion F⁻ was searched, between the film's atoms or in the place of an O that it pushes out. The first starts lay within about 3.5 Å of the chosen O, and were followed wherever they relaxed to. A formation energy has the Fermi level at the same method's conduction edge, counts F from ½F₂ at rest, and has Kumagai and Oba's correction for a charge's images. A site that has no such form, as one that traps nothing, has no value. At 30 sites of ten such defects in three compositions, r²SCAN's search was repeated with up to twice the starts and other random shakes. Of their 55 forms, 51 kept their energy within 0.05 eV. The other four differed by 0.3 to 0.5 eV (20 to 35% of r²SCAN's mean gap), two each way, so a search can miss a lower form. In cells four times as large, relaxed again in r²SCAN at the lower cutoff and with no new search, 55 formation energies moved by 0.13 eV, and 39 levels by 0.12 (root mean squares; both about 9% of that gap). Those of charged added O, of two holes and of two trapped electrons moved by up to 0.5. At the same structures, 16 r²SCAN levels differed in VASP by 0.04 eV, and 47 formation energies by 0.08 (root mean squares; 3 and 6% of that gap). No energy or level of this defect in an amorphous film was compared with a measurement, so those and their trends with composition are unchecked. In crystals, the enthalpies of making ZnF₂ and GaF₃ from their metals' oxides and F₂, with O₂ given off, were compared with measured ones, at 298 K and with r²SCAN's harmonic modes. HSE06's were 2.5% off (0.05 eV for each F; a root mean square), within our bar of 0.2 eV, r²SCAN's and DD-PBE0's 3%, and HISS's 6%. HSE06's gap of amorphous InGaZnO₄ is 21% under measured ones, and DD-PBE0's and HISS's are 8 to 9% over."], "members": [{"member": "cell 1, site 116", "note": "Its own metals are GaZn2.", "r²SCAN": -3.47, "HSE06": -3.53, "DD-PBE0": -4.1, "HSE06, relaxed": -3.56}, {"member": "cell 1, site 145", "note": "Its own metals are GaZn.", "r²SCAN": -3.6, "HSE06": -3.57, "DD-PBE0": -4.1, "HSE06, relaxed": -3.6}, {"member": "cell 2, site 167", "note": "Its own metals are GaZn.", "r²SCAN": -3.64, "HSE06": -3.57, "DD-PBE0": -4.08, "HSE06, relaxed": -3.59}, {"member": "cell 2, site 85", "note": "Its own metals are GaZn.", "r²SCAN": -3.64, "HSE06": -3.57, "DD-PBE0": -4.08, "HSE06, relaxed": -3.6}, {"member": "cell 3, site 119", "note": "Its own metals are Zn3.", "r²SCAN": -3.17, "HSE06": -3.13, "DD-PBE0": -3.67}, {"member": "cell 3, site 142", "note": "Its own metals are InGa. A form of it settled lower while its hops were searched.", "r²SCAN": -3.6, "HSE06": -3.6, "DD-PBE0": -4.12, "HSE06, relaxed": -3.63}, {"member": "cell 4, site 145", "note": "Its own metals are InGa.", "r²SCAN": -2.95, "HSE06": -2.94, "DD-PBE0": -3.47, "HSE06, relaxed": -2.97}, {"member": "cell 4, site 157", "note": "Its own metals are GaZn.", "r²SCAN": -3.42, "HSE06": -3.43, "DD-PBE0": -3.95, "HSE06, relaxed": -3.46}, {"member": "cell 5, site 123", "note": "Its own metals are GaZn.", "r²SCAN": -3.22, "HSE06": -3.25, "DD-PBE0": -3.8, "HSE06, relaxed": -3.28}, {"member": "cell 5, site 78", "note": "Its own metals are GaZn. A form of it settled lower while its hops were searched.", "r²SCAN": -3.44, "HSE06": -3.45, "DD-PBE0": -4.04, "HSE06, relaxed": -3.49}, {"member": "cell 6, site 122", "note": "Its own metals are In2Zn.", "r²SCAN": -3.45, "HSE06": -3.46, "DD-PBE0": -4.03, "HSE06, relaxed": -3.48}, {"member": "cell 6, site 134", "note": "Its own metals are InGaZn.", "r²SCAN": -3.65, "HSE06": -3.68, "DD-PBE0": -4.24, "HSE06, relaxed": -3.7}, {"member": "cell 7, site 104", "note": "Its own metals are InGa.", "r²SCAN": -3.49, "HSE06": -3.45, "DD-PBE0": -3.98, "HSE06, relaxed": -3.47}, {"member": "cell 7, site 80", "note": "Its own metals are In2Zn.", "r²SCAN": -3.43, "HSE06": -3.43, "DD-PBE0": -3.98, "HSE06, relaxed": -3.45}, {"member": "cell 8, site 108", "note": "Its own metals are Ga2. A form of it settled lower while its hops were searched.", "r²SCAN": -3.13, "HSE06": -3.16, "DD-PBE0": -3.71, "HSE06, relaxed": -3.19}, {"member": "cell 8, site 142", "note": "Its own metals are InZn2.", "r²SCAN": -3.38, "HSE06": -3.35, "DD-PBE0": -3.89, "HSE06, relaxed": -3.37}], "agreement": {"margin": 0.05, "all methods": {"on_each_member's_sign": {"agree": 16, "disagree": 0}, "on_each_pair's_order": {"agree": 73, "disagree": 10, "too_close_to_tell": 37}}, "HSE06 against r²SCAN": {"on_each_member's_sign": {"agree": 16, "disagree": 0}, "on_each_pair's_order": {"agree": 88, "disagree": 0, "too_close_to_tell": 32}, "mean_difference": 0.00688, "mean_absolute_difference_as_percent_of_the_mean_size": 0.9, "mean_absolute_difference_in_changes_between_members_as_percent_of_their_mean_size": 18.7}, "DD-PBE0 against r²SCAN": {"on_each_member's_sign": {"agree": 16, "disagree": 0}, "on_each_pair's_order": {"agree": 83, "disagree": 0, "too_close_to_tell": 37}, "mean_difference": -0.535, "mean_absolute_difference_as_percent_of_the_mean_size": 15.7, "mean_absolute_difference_in_changes_between_members_as_percent_of_their_mean_size": 28.0}, "HSE06, relaxed against r²SCAN": {"on_each_member's_sign": {"agree": 15, "disagree": 0}, "on_each_pair's_order": {"agree": 75, "disagree": 0, "too_close_to_tell": 30}, "mean_difference": -0.022, "mean_absolute_difference_as_percent_of_the_mean_size": 1.1, "mean_absolute_difference_in_changes_between_members_as_percent_of_their_mean_size": 20.8}}}, {"quantity": "the barrier of the lowest hop found at charge −1 (F moves to another place), in eV"}]}